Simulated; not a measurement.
{"formula": "Tl2AlF5", "space_group": "Cmcm", "property": "large polarons", "method": {"name": "r²SCAN, by Fröhlich's model and Feynman's solution of it, from the band masses, the Born charges and the vibrations at Γ", "program": "dft", "known_error": "In our tests on six simple semiconductors and halides, the electrons' coupling lay within 20% of the value that follows from measurements in five (listed by Devreese, arXiv:cond-mat/0004497) and was half of it in CuCl (whose measured phonon we took from memory), and holes, edges of d or f bands and compounds of Pb, Bi or Po weren't tested."}, "notes": ["Spin–orbit coupling is left out. Where an edge is made of the levels of Tl, other than s levels, it can change that carrier's mass severalfold, and the other values change with the mass.", "Masses are in electron masses, at the polar phonons' energy from each band edge, and α is the Fröhlich coupling. The model leaves out short-range forces, which can trap a carrier whatever its α.", "The remaining notes are on the crystal's structure and ground state.", "Without spin–orbit coupling, the gap in r²SCAN of a halide of Tl or Pb is typically about 10% too narrow.", "With spin–orbit coupling a gap in r²SCAN is usually too narrow, so it needn't be nearer the real one than the gap without."], "caution": "Some of these results are doubtful; see the notes after them.", "values": {"electron_frohlich_coupling": 6.47, "electron_polaron_binding_meV": null, "electron_polaron_mass_m_e": null, "hole_frohlich_coupling": 8.1, "hole_polaron_binding_meV": null, "hole_polaron_mass_m_e": null, "mean_longitudinal_polar_phonon_meV": 28}, "structure": {"cell": {"a": 8.831, "b": 8.832, "c": 7.456}, "sites": [["Tl", "8g", 0.2494, 0.2521, 0.25], ["Al", "4a", 0, 0, 0], ["F", "4c", 0, 0.0043, 0.25], ["F", "8e", 0.203, 0, 0], ["F", "8f", 0, 0.203, 0.5049]], "relaxed_in": "r²SCAN", "starting_structure": "a calculated one from the Materials Project"}, "ground_state": {"method": "r²SCAN", "program": "dft", "energy_above_hull_meV_per_atom": 12, "magnetic_order": "none"}, "notes_on_the_results": {"notes": ["ε∞ is 2.64 and ε₀ is 19.6, and 1/ε∞ − 1/ε₀, as a mean over directions, is 0.323. The longitudinal polar modes that screen most lie between 16 and 79 meV. One mean stands for them only roughly.", "Electrons: the conductivity mass is 0.73, and α uses ⟨√m⟩² = 0.74. Summed over the polar modes, α is 6.47, and with a mean phonon of 28 meV the length √(ħ/2mω) is 13.5 Å. The polaron is bound by 207 meV, and its mass is 7.7. The polaron's binding and mass count as no value, since so strongly coupled a carrier may well trap itself and hop, which a large polaron's model doesn't describe.", "Holes: the conductivity mass is 0.97, and α uses ⟨√m⟩² = 1.2. Summed over the polar modes, α is 8.10, and with a mean phonon of 28 meV the length √(ħ/2mω) is 10.7 Å. The polaron is bound by 278 meV, and its mass is 130. With the band's anisotropy, the coupling is taken to add to the polaron's mass as α = 10.34 would in a round band. By direction and band, the masses run from about 0.44 to 2.3 or more, so one mass stands for them only roughly. The polaron's binding and mass count as no value, since so strongly coupled a carrier may well trap itself and hop, which a large polaron's model doesn't describe.", "The lowest vibration at Γ, at 1 cm⁻¹, is too near zero to tell whether the crystal would distort.", "The remaining notes are on the crystal's structure and ground state.", "The crystal's structure is within 0.1 Å of space group P4/mmm."]}, "run_times": {"this_property": ["r²SCAN DFPT Γ-point phonons, permittivity and Born charges with their ground state (16 atoms, 32 k-points, further k-points of its own for the field's response): 43 s on 16 vCPUs (Intel Xeon).", "r²SCAN single point with band energies, 2 runs (16 atoms, 32 k-points, bands at 56 k-points): 8 to 11 s each on 16 vCPUs (Intel Xeon).", "Together these used 17 vCPU-minutes."]}}